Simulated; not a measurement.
{"formula": "Si", "crystal": "Si", "space_group": "Fd-3m", "property": "how much a point defect lowers the lattice thermal conductivity", "of": {"defect": "K on Si's site", "site": "8a (0.125, 0.125, 0.125)", "charge": 0, "unpaired_electrons": 1, "guest's_distance_from_that_site_in_r²SCAN_Å": 1.0, "masses_amu": {"K": 39.1, "Si": 28.1}, "1e20_per_cm3_as_percent_of_the_atoms": 0.2}, "series": ["Defects on Si's site in Si, at a charge of 0, as scatterers of heat", "K on Si's site in Si, at each charge, as a scatterer of heat", "K on Si's site in different crystals, at a charge of 0, as a scatterer of heat"], "method": {"programs": "VASP 6.6.1 for the forces, phono3py 4.13 for three-phonon scattering and the Boltzmann equation, FourPhonon 1.3 for four-phonon scattering, and our own scripts for the sum over the three lowest branches, isotope scattering (by Tamura's formula), relaxations, force constants and T-matrix", "steps": ["The defect's spin and starting structure were taken from a separate search of ours in VASP, among several structures. By that search's energies in r²SCAN, set against HSE06's band edges, this is its stable charge for Fermi levels from 0.57 to 0.96 eV above the valence-band top, in a gap of 1.14 eV.", "It was relaxed in r²SCAN in supercells of 64 and 216 sites, and from r²SCAN's structure in HSE06 and in PBEsol in 64, each at that method's own lattice constants, with its spin held. Since one k-point can distort a defect in the small supercell, r²SCAN relaxed it there with 4 symmetric ones, and the force that one alone then leaves was taken out of the other two methods' relaxations. Its distances and stretching constants are given for the large supercell in r²SCAN, and for the small one in the other two. ", "In each of those, force constants were calculated for the guest and its first neighbours, and for any far-moved or spin-bearing atoms and their neighbours, by moves of ±0.02 Å, with symmetry used for equivalent atoms. In r²SCAN's small supercell that was done for the nearest 19 atoms, out to about the second neighbours, and every method takes the outer ones' part from there. HSE06 and PBEsol take the change from the small supercell to the large one from r²SCAN. Further out, to about 11 Å, the change in the force constants comes from the defect's strain and the pure crystal's third-order constants.", "Each phonon's rate of scattering is the T-matrix's, which holds to all orders for one defect in an endless crystal (after Mingo and others, 2010). It's averaged over the defect's orientations, multiplied by the concentration, and added to the phonon's other rates. A rate that is given for a frequency is a weighted mean over the phonons within about 12% of it, each scaled to it as the fourth power (or within about 20% and as the square, for the pure crystal's). So near a sharp resonance it can be far from the rate at that very frequency. Mass and bonds interfere, so their separate parts don't add up to the whole. A resonance here is a frequency at which one scattering channel's phase shift rises through an odd multiple of π/2, where that channel scatters as strongly as it can. It may be sharp or very broad, and is counted only if the shift goes on by at least 0.1π before it falls back. The shifts are found with the crystal's spectrum smoothed over about 0.2% of its highest frequency, so a resonance that needs a sharper feature of that spectrum, such as a flat band's edge, isn't counted. In 200 tests on coarser grids of frequencies and wavevectors, 96% gave the same result within 3%. In the others the lowest resonance moved by up to 60%, or was found on only one grid.", "The pure crystal was relaxed in each method, at 0 K and with no thermal expansion. HSE06's was relaxed in r²SCAN with the hybrid's change in the forces and stress added, as found in a supercell of 64 atoms.", "Its harmonic force constants come from moving each atom by ±0.02 Å, in r²SCAN in a supercell of 216 atoms. HSE06's and PBEsol's are those, plus the method's own difference from r²SCAN in 64 atoms. Each supercell has one k-point, away from Γ, and a cutoff of 420 eV.", "Its third- and fourth-order constants were fitted to the forces in small, randomly shaken supercells, in r²SCAN and in PBEsol. HSE06 has no fit of its own. It takes r²SCAN's, with the third order multiplied by 1.02, the ratio of the two methods' cubic forces in one shaken supercell.", "The conductivity is the lattice's alone, with three-phonon, four-phonon and natural isotope scattering, and is a mean over directions unless one is named. Relaxation times were summed over a mesh of 29,791 wavevectors, except in the three lowest branches, which our own script summed over 6,000 distinct ones that crowd towards Γ. There the three- and four-phonon rates are interpolated, with the three-phonon ones near Γ calculated on meshes two and four times as fine. For longer waves than were calculated, both are taken to fall as the square of the frequency. What the full solution of the Boltzmann equation adds to the relaxation times' result was taken from a mesh of 9,261 wavevectors, and the tunnelling between branches was added."], "known_error": "This method missed our pass mark against measurements at 300 K. For 11 impurities that give few free carriers, r²SCAN's added thermal resistivity is typically off by a factor of 1.6, either way, where the mark was 1.5. The worst three are off by 2.5 to 3, and the conductivity itself typically by 22%. Of 21 pairs of their samples that differ clearly, 15 are in the right order. A twelfth impurity gave no result. The change in the force constants is cut off beyond the nearest atoms, in every method alike. Against r²SCAN's own forces for a frozen sound wave, on ten dopants, that put the bonds' part of the scattering off by about 10% in the middle of the acoustic band, and by a typical factor of 1.5 (2.7 at worst) at the lowest frequencies tested, either way. Against published calculations of 12 defects, r²SCAN's added resistivity is within 40% for nine. For three shallow dopants it's about two to four times smaller than theirs, which we haven't explained."}, "results": {"r²SCAN": {"mean_conductivity_at_300_K_W_per_m_K": {"pure": 159, "1e17 per cm³": 157, "1e18 per cm³": 148, "1e19 per cm³": 109, "1e20 per cm³": 47.3, "1e21 per cm³": 14.3}, "defects_per_cm3_that_lower_it_by": {"a tenth": 1.6e+18, "half": 2.9e+19}, "with_1e20_defects_per_cm3": {"fall_at_300_K_percent": 70, "added_thermal_resistivity_at_300_K_m_K_per_kW": 15, "conductivity_at_300_K_with_part_of_the_scattering_W_per_m_K": {"the change of mass alone": 148, "the change of the bonds alone": 49.9}, "other_conductivities_W_per_m_K": {"at 200 K": {"pure": 285, "with_defects": 63.7}, "at 400 K": {"pure": 110, "with_defects": 39.2}, "at 600 K": {"pure": 67.1, "with_defects": 29.7}, "with boundaries that limit free paths to 20 nm, at 300 K": {"pure": 17.9, "with_defects": 11.5}, "with boundaries that limit free paths to 100 nm, at 300 K": {"pure": 46.2, "with_defects": 19.0}, "with boundaries that limit free paths to 1000 nm, at 300 K": {"pure": 95.0, "with_defects": 25.6}}, "below_which_half_of_the_heat_is_carried_by_relaxation_times_at_300_K": {"frequency_THz": {"pure": 3.1}, "free_path_nm": {"pure": 370}}, "mean_scattering_rates_of_phonons_at_300_K_per_ns": {"1 THz": {"by_the_defects": 0.79, "by_their_mass_alone": 0.0041, "by_their_bonds_alone": 0.7, "in_the_pure_crystal": 0.95}, "1.5 THz": {"by_the_defects": 91, "by_their_mass_alone": 0.023, "by_their_bonds_alone": 100, "in_the_pure_crystal": 2.5}, "2 THz": {"by_the_defects": 170, "by_their_mass_alone": 0.084, "by_their_bonds_alone": 74, "in_the_pure_crystal": 5.5}, "3 THz": {"by_the_defects": 97, "by_their_mass_alone": 0.8, "by_their_bonds_alone": 130, "in_the_pure_crystal": 14}, "4 THz": {"by_the_defects": 200, "by_their_mass_alone": 5.7, "by_their_bonds_alone": 190, "in_the_pure_crystal": 41}, "6 THz": {"by_the_defects": 190, "by_their_mass_alone": 6.3, "by_their_bonds_alone": 190, "in_the_pure_crystal": 53}}}, "lowest_resonance": {"frequency_THz": 1.4}, "the_guest's_neighbours": [{"to": "2 Si", "distance_Å": 2.91, "stretching_constant_eV_per_Å2": 3.1}, {"to": "2 Si", "distance_Å": 3.08, "stretching_constant_eV_per_Å2": 2.4}], "Si's_neighbours_in_the_pure_crystal": [{"to": "4 Si", "distance_Å": 2.36, "stretching_constant_eV_per_Å2": 7.8}], "principal_stiffnesses_against_moving_that_atom_alone_eV_per_Å2": {"K": [1.9, 4.1, 6.0], "Si in the pure crystal": [13.8, 13.8, 13.8]}}, "HSE06": {"mean_conductivity_at_300_K_W_per_m_K": {"pure": 167, "1e17 per cm³": 166, "1e18 per cm³": 156, "1e19 per cm³": 114, "1e20 per cm³": 49.0, "1e21 per cm³": 14.8}, "defects_per_cm3_that_lower_it_by": {"a tenth": 1.6e+18, "half": 2.8e+19}, "with_1e20_defects_per_cm3": {"fall_at_300_K_percent": 71, "added_thermal_resistivity_at_300_K_m_K_per_kW": 14, "conductivity_at_300_K_with_part_of_the_scattering_W_per_m_K": {"the change of mass alone": 156, "the change of the bonds alone": 51.4}, "other_conductivities_W_per_m_K": {"at 200 K": {"pure": 302, "with_defects": 66.0}, "at 400 K": {"pure": 116, "with_defects": 40.8}, "at 600 K": {"pure": 70.9, "with_defects": 31.1}, "with boundaries that limit free paths to 20 nm, at 300 K": {"pure": 18.1, "with_defects": 11.6}, "with boundaries that limit free paths to 100 nm, at 300 K": {"pure": 46.6, "with_defects": 19.3}, "with boundaries that limit free paths to 1000 nm, at 300 K": {"pure": 97.0, "with_defects": 26.2}}, "below_which_half_of_the_heat_is_carried_by_relaxation_times_at_300_K": {"frequency_THz": {"pure": 3.0}, "free_path_nm": {"pure": 440}}, "mean_scattering_rates_of_phonons_at_300_K_per_ns": {"1 THz": {"by_the_defects": 1.0, "by_their_mass_alone": 0.0041, "by_their_bonds_alone": 0.74, "in_the_pure_crystal": 0.88}, "1.5 THz": {"by_the_defects": 8.4, "by_their_mass_alone": 0.023, "by_their_bonds_alone": 82, "in_the_pure_crystal": 2.3}, "2 THz": {"by_the_defects": 80, "by_their_mass_alone": 0.082, "by_their_bonds_alone": 36, "in_the_pure_crystal": 5.0}, "3 THz": {"by_the_defects": 98, "by_their_mass_alone": 0.8, "by_their_bonds_alone": 130, "in_the_pure_crystal": 13}, "4 THz": {"by_the_defects": 190, "by_their_mass_alone": 5.7, "by_their_bonds_alone": 190, "in_the_pure_crystal": 39}, "6 THz": {"by_the_defects": 180, "by_their_mass_alone": 6.2, "by_their_bonds_alone": 190, "in_the_pure_crystal": 56}}}, "lowest_resonance": {"frequency_THz": 1.3}, "the_guest's_neighbours": [{"to": "1 Si", "distance_Å": 2.89, "stretching_constant_eV_per_Å2": 3.0}, {"to": "1 Si", "distance_Å": 2.9, "stretching_constant_eV_per_Å2": 3.3}, {"to": "2 Si", "distance_Å": 3.06, "stretching_constant_eV_per_Å2": 2.4}], "Si's_neighbours_in_the_pure_crystal": [{"to": "4 Si", "distance_Å": 2.35, "stretching_constant_eV_per_Å2": 8.1}], "principal_stiffnesses_against_moving_that_atom_alone_eV_per_Å2": {"K": [1.9, 4.1, 5.8], "Si in the pure crystal": [14.3, 14.3, 14.3]}}, "PBEsol": {"no_result": "Relaxed in PBEsol with one k-point, it left r²SCAN's structure, so it was relaxed again with 4 symmetric ones. Relaxed in PBEsol, in the small supercell, its highest filled level lies only 0.01 eV below the lowest empty one of that spin. Its vibrations would then mix those levels, which force constants don't describe."}}, "agreement": "At 300 K, 1e20 of these defects per cm³ lower the mean conductivity by 70% in r²SCAN and 71% in HSE06. So the methods agree closely on the added resistivity, whose largest value is 1.03 times the smallest. Beside that of the Si that it replaces, the guest's mean stiffness is 71% lower in r²SCAN and 72% lower in HSE06. In r²SCAN and HSE06 the change of the bonds alone scatters more than that of mass. The lowest resonance is at 1.4 THz in r²SCAN and 1.3 THz in HSE06.", "structure": {"host": {"cell_in_Å": {"r²SCAN": {"a": 5.44}, "HSE06": {"a": 5.432}, "PBEsol": {"a": 5.436}}, "sites_in_r²SCAN": [["Si", "8a", 0.125, 0.125, 0.125]], "origin_choice": 2, "starting_structure": "a measured one from the Crystallography Open Database"}, "the_guest's_place_in_r²SCAN_as_fractions_of_the_cell": [0.126, 0.124, 0.309], "nearby_atoms_in_r²SCAN_in_Å_from_the_guest_with_x_along_a_and_y_in_the_plane_of_a_and_b": [["K", 0.0, 0.0, 0.0], ["Si", 1.95, -1.95, 0.9], ["Si", -1.96, 1.96, 0.9], ["Si", 1.32, 1.33, -2.44], ["Si", -1.33, -1.32, -2.44], ["Si", -0.02, -2.8, 1.79], ["Si", 2.8, 0.02, 1.79], ["Si", 0.01, 2.81, 1.79], ["Si", -2.81, -0.01, 1.79], ["Si", 1.35, 1.36, 3.09], ["Si", -1.36, -1.35, 3.09], ["Si", -2.67, -2.66, -1.05], ["Si", 2.67, 2.68, -1.05], ["Si", 2.78, -2.78, -1.08], ["Si", -2.79, 2.79, -1.08]]}, "notes": {"on all the methods": ["These values are for this defect alone, spread at random, with no clusters or precipitates. The higher concentrations may be far more than the crystal can dissolve.", "Scattering by the defect's spin, or by its hopping between equivalent distortions, is left out.", "In r²SCAN the guest has moved 1.0 Å off the site of the Si that it replaces, so it isn't a plain substitution.", "Spin–orbit coupling is left out.", "In r²SCAN, the added resistivity at 1e20 per cm³ changes by 3% without the finest mesh of wavevectors, by relaxation times, and by 1% if the second neighbours' own force constants come from the strain alone.", "In the small supercell, one k-point leaves a force of up to 0.14 eV/Å in r²SCAN on the structure that was relaxed with several. So the defect feels its periodic images strongly there, and the other methods' differences from r²SCAN are less sure.", "The pure crystal's own force constants and scattering rates were calculated once beforehand, in 83 core-hours, which the runs below leave out."], "on r²SCAN": ["The guest is held so loosely that it would move by 0.23 Å (root mean square) along its softest direction at 300 K, against 0.07 Å in the pure crystal. Harmonic force constants describe that poorly, so these values are rough."], "on HSE06": ["The guest is held so loosely that it would move by 0.25 Å (root mean square) along its softest direction at 300 K, against 0.07 Å in the pure crystal. Harmonic force constants describe that poorly, so these values are rough."]}, "run_times": ["r²SCAN relaxation in VASP, 3 runs (64 to 216 atoms): 566 to 1,706 s each on 32 vCPUs (AMD EPYC, Intel Xeon).", "r²SCAN relaxation in VASP (64 atoms): 119 s on 16 vCPUs (AMD EPYC).", "r²SCAN force constants in VASP, 2 runs (64 atoms): 1,317 to 1,696 s each on 16 vCPUs (AMD EPYC, Intel Xeon).", "the change in the force constants, and the supercell's stability, 4 runs: 1 to 2 s each on 4 vCPUs (AMD EPYC).", "r²SCAN force constants in VASP, 8 runs (216 atoms): 1,476 to 3,578 s each on 32 vCPUs (AMD EPYC, Intel Xeon).", "the T-matrix, and the Boltzmann equation in phono3py, 2 runs: 356 to 378 s each on 16 vCPUs (AMD EPYC, Intel Xeon).", "the scattering's phase shifts, for any resonances, 2 runs: 77 to 87 s each on 16 vCPUs (AMD EPYC).", "HSE06 relaxation in VASP (64 atoms): 1,146 s on 16 vCPUs (Intel Xeon).", "HSE06 single point, with the orbitals' phases, in VASP (64 atoms): 346 s on 16 vCPUs (Intel Xeon).", "HSE06 force constants in VASP, 8 runs (64 atoms): 830 to 1,319 s each on 16 vCPUs (AMD EPYC, Intel Xeon).", "PBEsol relaxation in VASP, 2 runs (64 atoms): 72 to 719 s each on 16 vCPUs (AMD EPYC).", "PBEsol force constants in VASP (64 atoms): 1,296 s on 16 vCPUs (AMD EPYC).", "PBEsol relaxation in VASP, 2 runs (64 atoms): 315 to 394 s each on 32 vCPUs (Intel Xeon)."]}